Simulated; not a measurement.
{"formula": "C22H32NiO4P2S4", "space_group": "P-1", "property": "refractive index and optical absorption", "method": {"name": "r²SCAN+rVV10 by independent particles, moved to HSE06's gap, without excitons, local fields, phonons or spin–orbit coupling", "program": "dft"}, "notes": ["The onsets rest on HSE06's gap, which is too narrow in such crystals, and leave out excitons, which lower a real edge and so take back much of that error, or reverse it. In our two tests, that gap lay 0.3 and 0.4 eV above the measured edge of absorption.", "Coordinates of k are in the reciprocal axes of the conventional cell."], "caution": "Some of these results are doubtful; see the notes after them.", "structure": {"cell": {"a": 7.776, "b": 8.308, "c": 11.043, "alpha": 111.63, "beta": 100.78, "gamma": 92.73}, "sites": [["Ni", "1a", 0, 0, 0], ["H", "2i", 0.1034, 0.4675, 0.8375], ["H", "2i", 0.0872, 0.4346, 0.3174], ["H", "2i", 0.1191, 0.0644, 0.3997], ["H", "2i", 0.1515, 0.4396, 0.5231], ["H", "2i", 0.2284, 0.71, 0.0371], ["H", "2i", 0.3146, 0.9654, 0.5561], ["H", "2i", 0.3364, 0.3876, 0.4489], ["H", "2i", 0.3505, 0.5649, 0.749], ["H", "2i", 0.3077, 0.0355, 0.1571], ["H", "2i", 0.3465, 0.6677, 0.1726], ["H", "2i", 0.3794, 0.3449, 0.6643], ["H", "2i", 0.4162, 0.9994, 0.2988], ["H", "2i", 0.3963, 0.5714, 1.0128], ["H", "2i", 0.469, 0.8744, 0.7675], ["H", "2i", 0.4881, 0.1399, 0.975], ["H", "2i", 0.4629, 0.4847, 0.3215], ["C", "2i", 0.0086, 0.1943, 0.7276], ["C", "2i", -0.0145, 0.6286, 0.2498], ["C", "2i", 0.0942, 0.5725, 0.3369], ["C", "2i", 0.1127, 0.9267, 0.3822], ["C", "2i", 0.2118, 0.6949, 0.4486], ["C", "2i", 0.2226, 0.8721, 0.4694], ["C", "2i", 0.2925, 0.4773, 0.5351], ["C", "2i", 0.3582, 0.6887, 0.0823], ["C", "2i", 0.3965, 0.476, 0.6642], ["C", "2i", 0.434, 0.0128, 0.207], ["C", "2i", 0.5114, 0.1525, 0.8839], ["P", "2i", 0.1583, 0.1317, 0.8412], ["O", "2i", 0.3186, 0.6526, 0.5404], ["O", "2i", 0.3419, 0.1818, 0.8127], ["S", "2i", 0.1062, 0.8813, 0.8179], ["S", "2i", 0.1421, 0.2564, 0.0323]], "relaxed_in": "r²SCAN+rVV10", "starting_structure": "a measured one from the Crystallography Open Database"}, "values": {"refractive_index_at_long_wavelengths": 1.75, "electronic_permittivity": 3.06, "refractive_index_at_589_nm": 1.78, "refractive_index_at_589_nm_by_polarisation": {"at 20° from a": 1.69, "at 57° from c": 1.8, "at 25° from b": 1.85}, "birefringence_at_long_wavelengths": 0.138, "birefringence_at_589_nm": 0.151, "abbe_number": 32, "onset_of_direct_absorption_at_1_per_μm_eV": 4.59, "onset_above_band_gap_eV": 1.04, "onset_of_direct_absorption_at_10_per_μm_eV": 4.86, "direct_absorption_at_589_nm_per_μm": 0, "efficiency_of_an_ideal_solar_cell_0.5_μm_thick_by_direct_absorption_percent": 0.0}, "ground_state": {"method": "r²SCAN+rVV10", "program": "dft", "energy_above_hull_meV_per_atom": 132, "magnetic_order": "none"}, "notes_on_the_results": {"notes": ["The shift to HSE06's gap, of 1.79 eV, is probably set by d or f levels. It would then be false for the other transitions, and this spectrum far from the real one.", "Every transition is moved up by 1.79 eV, which makes the least direct gap 3.55 eV, as in HSE06. That is also its band gap.", "The transition across r²SCAN+rVV10's least direct gap, at the zone-boundary point k = (0.5, 0, −0.5), is forbidden or nearly so: its Kane energy 2|p|²/m is under 0.01 eV. The first transition at that point whose mean Kane energy is 1 eV or more lies 1.97 eV higher.", "Direct absorption that is under 1 per μm, but can still matter in a thick piece, begins at the least direct gap of 3.55 eV.", "Some polarisation reaches 1 per μm at 4.54 eV, and at 4.70 eV all of them do, a spread of 0.16 eV. The first polarisation lies at 22° from c and the last at 31° from a, 86° apart.", "Up to 11 eV, the mean ε₂, smoothed by 0.1 eV, has peaks of 0.59 at 4.9 eV, 3.4 at 6.0 eV, 2.8 at 7.0 eV and 2.7 at 9.3 eV.", "The shift exceeds the gap that it corrects, so the strength of the absorption near the edge is uncertain.", "If this gap lies between the filled and the empty d levels of Ni, HSE06 may overstate it, since in pyrite it sets such levels over 1 eV farther apart than GW does (Zhang and Jiang, 2021, Front. Chem. 9, 747972). The onsets would then be too high, and the index too low.", "The remaining notes are on the crystal's structure and ground state.", "Its volume ends 7% smaller than in the measured structure from which it began. The calculation leaves out thermal and zero-point expansion.", "In our tests on crystals of molecules, so narrow a gap in r²SCAN+rVV10 was typically 40 to 50% narrower than HSE06's."], "on_the_method": {"known_error": "In our test on pyrite, in which so large a shift was set by d levels, this method put the edge of absorption over 1 eV too high."}}, "run_times": {"this_property": ["HSE06 single point with band energies (65 atoms, 18 k-points, bands at 6 k-points): 79 s on 32 vCPUs (Intel Xeon).", "r²SCAN+rVV10 single point with independent-particle optics (65 atoms, 36 k-points, 260 bands, k·p interpolation between the k-points): 93 s on 16 vCPUs (Intel Xeon).", "r²SCAN+rVV10 single point with independent-particle optics (65 atoms, 36 k-points, 1 k-point for the optics, 89 empty bands): 94 s on 16 vCPUs (Intel Xeon).", "Together these used 92 vCPU-minutes."]}}